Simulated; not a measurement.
{"formula": "Np2Au3Al4Si2", "space_group": "Cmmm", "property": "electric field gradients and quadrupole couplings", "method": {"name": "r²SCAN", "program": "dft", "known_error": "These runs use the DFT code's usual PAW data, as the ground state did."}, "notes": ["The gradients are for atoms at rest. Vzz is the tensor's principal value of largest size. A coupling is the size of eQVzz/h, for the isotope's tabulated quadrupole moment Q (Stone, IAEA, INDC(NDS)-0833, 2021). A site's number counts its element's sites in the structure's order.", "Spin–orbit coupling is left out, which can move the gradients at and beside Np and Au. In our tests it moved some heavy elements' by next to nothing, and Bi's in Bi₂Se₃ by over half.", "The gradients are those of the magnetic state, whose order, uneven filling of the orbitals or slight distortion can give a site a gradient or an asymmetry that the structure's symmetry forbids. Where it makes a site's atoms differ, the largest is given. An NQR line leaves out the hyperfine field of that order, which would split it.", "The remaining notes are on the crystal's structure and ground state.", "A partly filled 5f shell has several states in r²SCAN, and a calculation can end in one that is up to 0.1 eV per atom above the lowest, with another gap and another ranking of the magnetic orders. In our tests, r²SCAN's volumes for metals with moments on uranium, plutonium or americium ran from 6% too small to 15% too large.", "The ground state's moments on neptunium are the spins alone, without the orbital moments that spin–orbit coupling brings. The real moments on neptunium, and their order, may be quite different, and in many such metals they vanish.", "DFT can miss strong correlation in the 5f bands of neptunium, so the real states at the Fermi level may be quite different.", "r²SCAN can give a metal moments that are too large, or that the real one lacks, and can choose the wrong order."], "caution": "Some of these results are doubtful; see the notes after them.", "structure": {"cell": {"a": 4.237, "b": 23.865, "c": 4.234}, "sites": [["Np", "4i", 0, 0.1794, 0], ["Au", "2a", 0, 0, 0], ["Au", "4j", 0, 0.3764, 0.5], ["Al", "4i", 0, 0.4373, 0], ["Al", "4j", 0, 0.0628, 0.5], ["Si", "4j", 0, 0.2741, 0.5]], "relaxed_in": "r²SCAN", "starting_structure": "a guess, made by putting other elements into another crystal's structure, and relaxing or resizing it with learned potentials"}, "values": {"sites": {"Np": {"Vzz_1e21_V_per_m2": null}, "Au1": {"Vzz_1e21_V_per_m2": 10.5, "asymmetry": 0.14, "Vzz_axis": "along b", "isotope": "197Au", "quadrupole_coupling_size_MHz": 139, "highest_NQR_line_MHz": 69.5}, "Au2": {"Vzz_1e21_V_per_m2": -5.52, "asymmetry": 0.33, "Vzz_axis": "towards a neighbouring Si", "isotope": "197Au", "quadrupole_coupling_size_MHz": 73.0, "highest_NQR_line_MHz": 37.2}, "Al1": {"Vzz_1e21_V_per_m2": 0.57, "asymmetry": 0.97, "isotope": "27Al", "quadrupole_coupling_size_MHz": 2.03, "highest_NQR_line_MHz": 0.54}, "Al2": {"Vzz_1e21_V_per_m2": -0.56, "asymmetry": 0.75, "isotope": "27Al", "quadrupole_coupling_size_MHz": 2.0, "highest_NQR_line_MHz": 0.55}, "Si": {"Vzz_1e21_V_per_m2": 3.28, "asymmetry": 0.09}}}, "ground_state": {"method": "r²SCAN", "program": "dft", "energy_above_hull_meV_per_atom": 0, "magnetic_order": "ferromagnetic", "kind_of_order_is_decided_in_this_method": false}, "notes_on_the_results": {"notes": ["In 10²¹ V/m², Vzz comes out as +12.3 (asymmetry 0.26) at Np. That isn't given as a value, since the f shell may be partly filled, and this calculation can't be relied on for which of its orbitals are filled.", "By Löwdin's projections in the DFT code, Au1's d orbitals hold 9.50 electrons, and dxy + dx²−y² − (dxz + dyz)/2 − dz² is −0.01, with z along the axis of Vzz; Au2's d orbitals hold 9.50 electrons, and dxy + dx²−y² − (dxz + dyz)/2 − dz² is +0.02, with z along the axis of Vzz. These counts move charge from anions to cations, so they compare only between sites with like neighbours, and to about 0.03 electron. A positive imbalance makes Vzz more positive, but uneven p orbitals, which aren't counted, often outweigh it.", "The gradient at Au1 and Au2 is less sure than the known error says. Those of linear gold(I) were 11 to 38% too small, and those of square-planar gold(III) up to 1.9 mm/s off, most of all where the measured one is near zero.", "At Al1, Al2 and Si, a coarser mesh of k-points may change the gradient by up to a quarter, or by 0.04 × 10²¹ V/m² where it is small.", "Where the asymmetry is near 1, Vzz's sign and axis say little.", "The remaining notes are on the crystal's structure and ground state.", "The magnetic order is undecided, since an order that lay near or below parallel spins in rougher runs has no final run on this structure.", "Relaxing the crystal in its magnetic order failed or led to another order, so its structure is not its own minimum.", "A distortion to a lower symmetry strains the crystal by up to 0.3% and shifts atoms by up to 0.02 Å, which is averaged out in the structure that is given.", "We don't give the band gap with spin–orbit coupling, which is in doubt."]}, "run_times": {"this_property": ["r²SCAN single point with electric field gradients, 3 runs (22 atoms, 448 k-points, spin-polarised): 2.5 to 4.5 min each on 16 vCPUs (Intel Xeon), summing to 11 min.", "r²SCAN search for the lowest filling of the orbitals with electric field gradients (22 atoms, 448 k-points, spin-polarised): 14 min on 16 vCPUs (Intel Xeon).", "r²SCAN single point with electric field gradients on a coarser k-mesh as a check, 3 runs (22 atoms, 210 k-points, spin-polarised): 2.8 to 2.9 min each on 16 vCPUs (Intel Xeon), summing to 8.4 min.", "r²SCAN search for the lowest filling of the orbitals with electric field gradients on a coarser k-mesh as a check (22 atoms, 210 k-points, spin-polarised): 11 min on 16 vCPUs (Intel Xeon).", "r²SCAN single point (22 atoms, 210 k-points, spin-polarised): 6.9 min on 16 vCPUs (Intel Xeon).", "Together these used 14 vCPU-hours."]}}